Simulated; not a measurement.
{"formula": "RhPdPtCu", "space_group": "P4mm", "property": "electric field gradients and quadrupole couplings", "method": {"name": "r²SCAN", "program": "our DFT code", "known_error": "These runs use our DFT code's usual PAW data, as the ground state did."}, "notes": ["The gradients are for atoms at rest. Vzz is the tensor's principal value of largest size. A coupling is the size of eQVzz/h, for the isotope's tabulated quadrupole moment Q (Stone, IAEA, INDC(NDS)-0833, 2021).", "Spin–orbit coupling is left out, which can move the gradients at and beside Pt. In our tests it moved some heavy elements' by next to nothing, and Bi's in Bi₂Se₃ by over half.", "We haven't compared a gradient at Pt with measurement, so the known error doesn't cover it.", "The gradients are those of the magnetic state, whose order, uneven filling of the orbitals or slight distortion can give a site a gradient or an asymmetry that the structure's symmetry forbids. Where it makes a site's atoms differ, the largest is given. An NQR line leaves out the hyperfine field of that order, which would split it.", "The remaining notes are on the crystal's structure and ground state.", "The magnetic orders were compared without spin–orbit coupling, which is strong on Rh, and can change which is lowest.", "r²SCAN can give a metal moments that are too large, or that the real one lacks, and can choose the wrong order."], "caution": "Some of these results are doubtful; see the notes after them.", "values": {"sites": {"Rh": {"Vzz_1e21_V_per_m2": -3.74, "asymmetry": 0.0}, "Pd": {"Vzz_1e21_V_per_m2": 1.65, "asymmetry": 0.0, "isotope": "105Pd", "quadrupole_coupling_size_MHz": 26.3, "highest_NQR_line_MHz": 7.89}, "Pt": {"Vzz_1e21_V_per_m2": 3.26, "asymmetry": 0.0, "Vzz_axis": "along c"}, "Cu": {"Vzz_1e21_V_per_m2": -0.04}}}, "structure": {"cell": {"a": 2.742, "c": 7.445}, "sites": [["Rh", "1a", 0, 0, 0], ["Pd", "1b", 0.5, 0.5, 0.2608], ["Pt", "1b", 0.5, 0.5, 0.7402], ["Cu", "1a", 0, 0, 0.4996]], "relaxed_in": "r²SCAN", "starting_structure": "a calculated one from the Alexandria database"}, "ground_state": {"method": "r²SCAN", "program": "our DFT code", "energy_above_hull_meV_per_atom": 45, "magnetic_order": "ferromagnetic"}, "notes_on_the_results": {"notes": ["By Löwdin's projections in our DFT code, Pt's d orbitals hold 9.01 electrons, and dxy + dx²−y² − (dxz + dyz)/2 − dz² is −0.07, with z along the axis of Vzz. These counts move charge from anions to cations, so they compare only between sites with like neighbours, and to about 0.03 electron. A positive imbalance makes Vzz more positive, but uneven p orbitals, which aren't counted, often outweigh it.", "The gradient at Pd and Pt is what is left of large parts that cancel. In our repeats of gradients over 0.3 × 10²¹ V/m² that passed our other checks, our DFT code's and VASP's sizes differed by over a quarter at 3 of 36 sites of Pd.", "At Rh, Pd and Cu, a coarser mesh of k-points may change the gradient by up to a quarter, or by 0.04 × 10²¹ V/m² where it is small.", "At Cu the asymmetry comes out as 0.00, and 63Cu's coupling and highest NQR line as 0.208 and 0.104 MHz. Only Vzz is given as a value, and it shows only that the gradient is near zero, since in a metal so small a one may be mostly the k-mesh's noise."]}, "run_times": {"this_property": ["Our DFT code, r²SCAN single point with electric field gradients (4 atoms, 17,640 k-points, spin-polarised): 2.5 min on 16 vCPUs (Intel Xeon).", "Our DFT code, r²SCAN single point with electric field gradients on a coarser k-mesh as a check (4 atoms, 7,056 k-points, spin-polarised): 2.1 min on 4 vCPUs (Intel Xeon).", "Our DFT code, r²SCAN single point (4 atoms, 4,624 k-points, spin-polarised): 2.4 min on 4 vCPUs (Intel Xeon).", "Together these used 58 vCPU-minutes."]}}